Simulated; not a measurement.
{"formula": "BiAlTeO6", "space_group": "P312", "property": "large polarons", "method": {"name": "r²SCAN, by Fröhlich's model and Feynman's solution of it, from the band masses, the Born charges and the vibrations at Γ", "program": "dft", "known_error": "In our tests on six simple semiconductors and halides, the electrons' coupling lay within 20% of the value that follows from measurements in five (listed by Devreese, arXiv:cond-mat/0004497) and was half of it in CuCl (whose measured phonon we took from memory), and holes, edges of d or f bands and compounds of Pb, Bi or Po weren't tested."}, "notes": ["Spin–orbit coupling is left out. Where an edge is made of the levels of Bi or Te, other than s levels, it can change that carrier's mass severalfold, and the other values change with the mass.", "Masses are in electron masses, at the polar phonons' energy from each band edge, and α is the Fröhlich coupling. The model leaves out short-range forces, which can trap a carrier whatever its α.", "Here k is in the reciprocal vectors of the cell that is given.", "The remaining notes are on the crystal's structure and ground state.", "With spin–orbit coupling a gap in r²SCAN is usually too narrow, so it needn't be nearer the real one than the gap without."], "structure": {"cell": {"a": 5.078, "c": 5.019}, "sites": [["Bi", "1a", 0, 0, 0], ["Al", "1d", "1/3", "2/3", 0.5], ["Te", "1f", "2/3", "1/3", 0.5], ["O", "6l", 0.0024, 0.3749, 0.2893]], "relaxed_in": "r²SCAN", "starting_structure": "a calculated one from the Open Quantum Materials Database"}, "values": {"electron_frohlich_coupling": 2.3, "electron_polaron_binding_meV": 136, "electron_polaron_mass_m_e": 0.95, "hole_frohlich_coupling": 2.39, "hole_polaron_binding_meV": 142, "hole_polaron_mass_m_e": 1.1, "mean_longitudinal_polar_phonon_meV": 57}, "ground_state": {"method": "r²SCAN", "program": "dft", "energy_above_hull_meV_per_atom": 0, "magnetic_order": "none"}, "notes_on_the_results": {"notes": ["ε∞ is 4.43 and ε₀ is 22.5, and 1/ε∞ − 1/ε₀, as a mean over directions, is 0.181. The longitudinal polar modes that screen most lie between 19 and 94 meV. One mean stands for them only roughly.", "Electrons, at A: the conductivity mass is 0.60, and α uses ⟨√m⟩² = 0.61. Summed over the polar modes, α is 2.30, and with a mean phonon of 57 meV the length √(ħ/2mω) is 10.4 Å. The polaron is bound by 136 meV, and its mass is 0.95. Another valley at a point near k = (0.33, 0.33, 0.28), 0.06 eV further from the gap, is left out.", "Holes, at a point near k = (0.34, 0.33, 0.17): the conductivity mass is 0.65, and α uses ⟨√m⟩² = 0.66. Summed over the polar modes, α is 2.39, and with a mean phonon of 57 meV the length √(ħ/2mω) is 10.0 Å. The polaron is bound by 142 meV, and its mass is 1.1.", "The remaining notes are on the crystal's structure and ground state.", "Without spin–orbit coupling, a wide gap in r²SCAN of an oxide of Bi is typically within about 10% of the measured edge of absorption."]}, "run_times": {"this_property": ["r²SCAN DFPT Γ-point phonons, permittivity and Born charges with their ground state (9 atoms, 96 k-points, further k-points of its own for the field's response): 17 s on 16 vCPUs (AMD EPYC).", "r²SCAN single point with band energies, 5 runs (9 atoms, 96 k-points): from 5 s (bands at 1 k-point) to 13 s (bands at 197 k-points) on 4 vCPUs (AMD EPYC), summing to 42 s.", "Together these used 7.3 vCPU-minutes."]}}